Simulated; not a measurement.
{"material": "amorphous SiO₂/largely crystalline HfO₂ with an oxide layer of 75% Ge and 25% Ba", "family": "dipole layers between amorphous silica and largely crystalline hafnia", "design": {"dopant": "Ba", "codopant": "Ge", "share": 75}, "added_cations_1e14_per_cm2": {"Ba": 1.81, "Ge": 5.44}, "method": "Learned potentials made this structure. NEP89 quenched the two films, and PET-MAD relaxed them, and then, with every mass set to 25 u, melted the middle of the stack at 5000 K, held it at 3200 K for 4.5 ps, cooled it to 1400 K in 9 ps and then to 100 K, and relaxed it. r²SCAN at 500 eV (PAW, Γ point, dipole correction) then relaxed it for up to 12 steps, towards 0.12 eV/Å. Atoms tagged 0 stayed where the potentials put them, and those tagged 2 moved as one body. The undoped stacks' and crystalline oxides' values were calculated beforehand in the DFT code, with the same PAW files. A threshold shift is the vacuum step of a blank, which is the same stack with a layer of HfO₂, less this stack's.", "check_against_measurements": "This method missed its check: for six elements, differences between mean shifts were 0.32 V off, where 0.25 was allowed and predicting no change gives 0.44. That supports a large change's direction, and not its size. The other quantities are unchecked. No measured shift was compared for Ba. No measured shift was compared for Ge.", "limits": "There is no silicon channel, gate metal or fixed charge, and the layer was put at the interface by hand. The potentials have no explicit long-range electrostatics. PET-MAD's energies favour large dipoles more than r²SCAN's do, so it probably exaggerates differences between layers. The slab's free faces can set its gap. The melt's height is fixed by an assumed volume for each oxide, which the added thickness mostly repeats.", "note": "This is one small glass. Its step scatters from glass to glass by 0.6 to 1.2 V, depending on the layer, so only the mean of many is a prediction. A state's shares are as the DFT code divides it among the atoms, and another division would give other shares.", "zero_of_the_shifts": "The blank only adds HfO₂ to HfO₂, which should shift nothing, yet its vacuum step lies 0.26 ± 0.05 V from that of the stack with no layer, for an unknown cause. So the zero of these shifts is unsure by about that much, and those from the blank were mostly more negative than the measured ones.", "threshold_shift_of_all_cells_V": {"mean": -0.513, "standard_error": 0.077, "cells": 126, "mean_from_the_stack_with_no_layer": -0.243}, "r2SCAN": {"vacuum_step_hafnia_less_silica_eV": 1.398, "slab_gap_eV": 2.441, "highest_filled_state_shares": {"Si": 0.0, "O": 0.95, "Hf": 0.05, "Ba": 0.0, "Ge": 0.0}, "lowest_empty_state_shares": {"Si": 0.15, "O": 0.65, "Hf": 0.01, "Ba": 0.02, "Ge": 0.17}, "threshold_shift_V": -2.906, "largest_force_left_eV_per_angstrom": 0.099, "dopants": {"Ba": {"effective_coordination_number": 6.01, "oxygen_bond_angstrom": 2.764, "share_of_its_oxygens_on_Si": 0.57, "share_of_its_oxygens_on_Hf": 0.29}, "Ge": {"effective_coordination_number": 4.12, "oxygen_bond_angstrom": 1.776, "share_of_its_oxygens_on_Si": 0.59, "share_of_its_oxygens_on_Hf": 0.32}}, "Si_O_Si_bridges": 40, "oxygens_on_one_Si": 16, "O_O_bonds": 0}, "structure_from_the_learned_potentials": {"cell_angstrom": [10.5, 10.5, 29.0], "elements": "Si O O O O O O Si O Si O O Si O Si Si O O O O O O O Si O Si Si Si O Si O O Si O Si O O O Si Si O O O O O O Si Si O O O O O O Si Si O O O O O Si Si O O O O Si O Si O Si O Hf Hf O Hf Hf Hf O O Hf Hf O O Hf Hf O Hf O O O O O O O Hf O Hf Hf O O O Hf O O O O O O Hf O O Hf O O O Hf O O O Hf O O O Hf O Hf O O O O O O O Hf Hf O Hf Hf O O O O O Ba O O Ge O Ge Ge O O Ge O O O O O O Ge Ge O O Ba", "tags": "0001010101010001011001101010100111000001011010011110001100101100101111101222212122212212112121222111122122112211111112222221122111212121122121111111111111111111111111", "positions_angstrom": [[4.192, 7.309, 6.126], [10.113, 2.678, 6.802], [5.676, 0.878, 5.004], [3.072, 2.18, 13.189], [7.445, 2.252, 6.51], [3.466, 8.301, 12.071], [2.158, 2.069, 6.281], [4.698, 9.199, 11.493], [2.629, 6.923, 5.899], [3.166, 1.486, 14.701], [1.363, 6.406, 8.227], [2.084, 6.564, 10.731], [7.486, 5.762, 8.461], [6.693, 7.176, 8.348], [5.198, 10.013, 5.824], [8.101, 0.346, 9.575], [8.448, 8.192, 6.26], [7.556, 5.034, 9.911], [9.312, 6.069, 12.655], [10.499, 6.681, 5.859], [5.989, 3.708, 5.137], [4.169, 2.541, 9.987], [0.727, 8.736, 9.831], [3.377, 1.341, 7.077], [1.475, 6.991, 13.281], [1.363, 6.176, 6.599], [0.019, 9.641, 11.049], [5.959, 2.256, 5.887], [4.422, 0.309, 11.306], [1.162, 3.162, 6.963], [6.44, 9.789, 6.845], [3.664, 5.651, 12.742], [0.96, 7.096, 9.676], [9.315, 0.22, 10.665], [8.837, 1.728, 7.107], [5.156, 6.067, 5.767], [8.263, 9.516, 8.663], [6.666, 4.734, 7.507], [5.213, 7.354, 8.964], [2.787, 3.685, 16.913], [4.788, 8.552, 5.22], [6.155, 2.583, 11.578], [5.18, 6.109, 10.041], [4.737, 2.256, 6.987], [6.566, 0.728, 9.939], [1.644, 3.34, 8.518], [6.424, 5.077, 5.913], [5.298, 1.549, 10.673], [10.411, 2.169, 13.036], [1.738, 0.693, 14.501], [3.811, 4.915, 16.655], [8.926, 6.031, 7.777], [8.643, 1.626, 8.715], [3.774, 10.405, 6.493], [6.667, 2.69, 13.124], [6.559, 5.91, 10.913], [4.245, 7.67, 7.724], [7.83, 5.786, 5.412], [5.108, 8.617, 10.021], [1.404, 4.589, 6.276], [9.685, 8.548, 11.925], [9.1, 7.128, 11.466], [8.938, 6.659, 6.267], [8.978, 0.225, 6.495], [8.15, 3.398, 13.183], [2.813, 1.052, 8.574], [3.384, 2.422, 15.992], [2.568, 2.319, 9.576], [1.618, 2.24, 10.879], [2.713, 6.863, 12.228], [7.517, 7.232, 11.103], [8.029, 9.513, 7.053], [4.462, 7.886, 16.618], [9.537, 1.466, 23.569], [4.289, 9.299, 22.468], [0.79, 7.86, 23.992], [6.038, 1.464, 23.569], [0.57, 2.756, 18.528], [9.537, 6.715, 23.568], [3.851, 9.377, 20.289], [2.539, 8.183, 22.175], [7.787, 9.302, 22.471], [2.538, 6.712, 23.565], [4.378, 4.576, 20.319], [0.785, 5.42, 23.934], [0.788, 4.049, 22.466], [9.518, 5.408, 19.871], [7.783, 5.422, 23.941], [2.333, 0.225, 19.489], [0.753, 9.414, 20.246], [7.789, 2.614, 23.995], [4.458, 0.438, 14.858], [6.038, 2.935, 22.18], [6.683, 9.781, 15.543], [7.789, 7.864, 23.996], [4.287, 7.86, 23.994], [7.786, 4.052, 22.469], [1.19, 3.691, 16.688], [7.61, 8.334, 18.745], [5.452, 0.352, 16.939], [7.973, 9.568, 20.318], [2.538, 2.932, 22.174], [4.286, 2.611, 23.994], [4.101, 8.471, 18.516], [7.783, 0.173, 23.944], [9.526, 0.213, 21.984], [7.53, 7.162, 16.911], [7.835, 4.19, 20.389], [0.79, 2.611, 23.993], [2.533, 0.208, 21.983], [2.502, 5.197, 19.89], [2.728, 6.81, 18.79], [10.01, 6.516, 17.923], [5.39, 6.188, 16.747], [3.914, 0.375, 18.143], [7.912, 6.697, 19.861], [0.304, 4.471, 14.102], [0.788, 9.299, 22.467], [9.537, 8.187, 22.18], [6.033, 0.212, 21.984], [0.785, 0.17, 23.936], [4.288, 4.05, 22.466], [2.534, 5.458, 21.982], [9.078, 1.621, 18.456], [9.12, 2.252, 15.674], [6.038, 6.712, 23.568], [6.032, 5.461, 21.982], [6.238, 5.3, 19.832], [0.785, 1.482, 20.187], [0.672, 6.596, 20.267], [4.288, 0.169, 23.939], [9.479, 4.082, 18.35], [6.039, 8.185, 22.18], [6.49, 1.924, 17.142], [9.526, 5.462, 21.983], [8.014, 3.165, 17.299], [9.61, 0.22, 19.822], [9.538, 2.936, 22.18], [2.538, 1.463, 23.566], [0.789, 7.898, 18.82], [4.288, 5.418, 23.938], [9.514, 9.135, 18.305], [5.541, 6.962, 18.855], [0.75, 4.119, 20.251], [6.581, 4.633, 17.906], [10.24, 10.408, 16.047], [6.081, 9.466, 18.223], [1.188, 0.978, 17.834], [1.498, 1.43, 12.714], [2.15, 9.121, 18.08], [5.139, 5.137, 13.565], [8.972, 6.263, 16.502], [6.882, 1.159, 13.568], [6.329, 5.203, 12.275], [9.552, 3.232, 14.324], [9.976, 7.109, 15.256], [5.808, 9.162, 12.706], [2.672, 3.489, 18.581], [8.554, 4.698, 15.841], [10.009, 6.508, 10.221], [1.137, 10.362, 11.932], [0.063, 6.179, 13.912], [5.986, 10.25, 14.074], [5.714, 6.152, 14.782], [5.494, 3.45, 13.982], [9.754, 3.465, 10.804]]}, "structure_after_r2SCAN": {"cell_angstrom": [10.5, 10.5, 29.0], "elements": "Si O O O O O O Si O Si O O Si O Si Si O O O O O O O Si O Si Si Si O Si O O Si O Si O O O Si Si O O O O O O Si Si O O O O O O Si Si O O O O O Si Si O O O O Si O Si O Si O Hf Hf O Hf Hf Hf O O Hf Hf O O Hf Hf O Hf O O O O O O O Hf O Hf Hf O O O Hf O O O O O O Hf O O Hf O O O Hf O O O Hf O O O Hf O Hf O O O O O O O Hf Hf O Hf Hf O O O O O Ba O O Ge O Ge Ge O O Ge O O O O O O Ge Ge O O Ba", "tags": "0001010101010001011001101010100111000001011010011110001100101100101111101222212122212212112121222111122122112211111112222221122111212121122121111111111111111111111111", "positions_angstrom": [[4.192, 7.309, 6.126], [10.113, 2.678, 6.802], [5.676, 0.878, 5.004], [3.024, 1.88, 13.218], [7.445, 2.252, 6.51], [3.447, 8.197, 12.068], [2.158, 2.069, 6.281], [4.661, 9.114, 11.482], [2.629, 6.923, 5.899], [3.14, 1.063, 14.669], [1.363, 6.406, 8.227], [2.039, 6.521, 10.714], [7.486, 5.762, 8.461], [6.693, 7.176, 8.348], [5.198, 10.013, 5.824], [8.059, 0.352, 9.561], [8.448, 8.192, 6.26], [7.537, 4.988, 9.881], [9.242, 5.985, 12.635], [10.499, 6.681, 5.859], [5.989, 3.708, 5.137], [4.136, 2.5, 10.035], [0.623, 8.676, 9.767], [3.377, 1.341, 7.077], [1.413, 6.867, 13.253], [1.363, 6.176, 6.599], [-0.068, 9.571, 10.997], [5.959, 2.256, 5.887], [4.4, 0.221, 11.297], [1.162, 3.162, 6.963], [6.44, 9.789, 6.845], [3.603, 5.518, 12.682], [0.904, 7.047, 9.676], [9.234, 0.181, 10.68], [8.837, 1.728, 7.107], [5.156, 6.067, 5.767], [8.263, 9.516, 8.663], [6.666, 4.734, 7.507], [5.213, 7.354, 8.964], [2.602, 3.258, 16.698], [4.788, 8.552, 5.22], [6.216, 2.389, 11.571], [5.153, 6.079, 9.995], [4.737, 2.256, 6.987], [6.492, 0.681, 9.815], [1.644, 3.34, 8.518], [6.424, 5.077, 5.913], [5.261, 1.463, 10.659], [10.36, 1.896, 13.162], [1.721, 0.277, 14.427], [3.615, 4.497, 16.394], [8.926, 6.031, 7.777], [8.643, 1.626, 8.715], [3.774, 10.405, 6.493], [6.652, 2.468, 13.146], [6.508, 5.814, 10.888], [4.245, 7.67, 7.724], [7.83, 5.786, 5.412], [5.065, 8.6, 9.99], [1.404, 4.589, 6.276], [9.612, 8.483, 11.889], [9.04, 7.05, 11.458], [8.938, 6.659, 6.267], [8.978, 0.225, 6.495], [8.124, 3.158, 13.26], [2.813, 1.052, 8.574], [3.354, 1.956, 15.977], [2.525, 2.298, 9.607], [1.567, 2.184, 10.886], [2.673, 6.766, 12.218], [7.454, 7.137, 11.112], [8.029, 9.513, 7.053], [4.356, 7.412, 16.525], [9.378, 0.834, 23.471], [4.13, 8.668, 22.37], [0.631, 7.228, 23.895], [5.879, 0.832, 23.472], [0.46, 2.194, 18.433], [9.378, 6.084, 23.47], [3.706, 8.78, 20.201], [2.38, 7.551, 22.078], [7.628, 8.67, 22.374], [2.38, 6.08, 23.467], [4.205, 3.97, 20.193], [0.626, 4.788, 23.837], [0.629, 3.417, 22.369], [9.362, 4.802, 19.796], [7.624, 4.79, 23.844], [2.206, -0.37, 19.436], [0.596, 8.84, 20.159], [7.63, 1.982, 23.897], [4.416, 0.006, 14.777], [5.879, 2.303, 22.082], [6.691, 9.361, 15.462], [7.63, 7.232, 23.898], [4.128, 7.229, 23.896], [7.628, 3.42, 22.372], [1.02, 3.115, 16.368], [7.499, 7.744, 18.688], [5.349, -0.252, 16.925], [7.828, 8.971, 20.225], [2.379, 2.3, 22.077], [4.127, 1.979, 23.896], [3.943, 7.886, 18.435], [7.624, -0.459, 23.846], [9.367, -0.419, 21.886], [7.41, 6.628, 16.811], [7.671, 3.558, 20.249], [0.632, 1.979, 23.895], [2.375, -0.424, 21.885], [2.332, 4.653, 19.815], [2.578, 6.251, 18.704], [9.874, 5.953, 17.853], [5.257, 5.688, 16.655], [3.78, -0.247, 18.056], [7.747, 6.078, 19.762], [0.224, 4.247, 13.873], [0.63, 8.667, 22.369], [9.378, 7.555, 22.082], [5.874, -0.42, 21.886], [0.626, -0.462, 23.839], [4.129, 3.418, 22.369], [2.376, 4.826, 21.884], [8.988, 1.044, 18.36], [8.974, 1.808, 15.647], [5.879, 6.081, 23.471], [5.873, 4.829, 21.884], [6.07, 4.677, 19.727], [0.637, 0.903, 20.063], [0.522, 6.001, 20.179], [4.13, -0.462, 23.842], [9.379, 3.517, 18.228], [5.88, 7.554, 22.082], [6.375, 1.309, 17.227], [9.367, 4.83, 21.885], [7.878, 2.563, 17.283], [9.457, -0.367, 19.765], [9.379, 2.305, 22.082], [2.379, 0.831, 23.469], [0.646, 7.327, 18.751], [4.129, 4.787, 23.84], [9.38, 8.576, 18.221], [5.37, 6.345, 18.736], [0.603, 3.518, 20.156], [6.456, 4.087, 17.745], [10.191, 9.956, 16.003], [5.965, 8.854, 18.169], [1.178, 0.482, 17.722], [1.424, 1.198, 12.782], [1.988, 8.558, 18.007], [5.064, 4.91, 13.486], [8.89, 5.824, 16.408], [6.812, 0.938, 13.602], [6.243, 5.009, 12.182], [9.513, 3.029, 14.509], [9.922, 6.779, 15.262], [5.844, 9.006, 12.592], [2.442, 3.123, 18.355], [8.588, 4.247, 15.702], [9.963, 6.444, 10.218], [1.118, 10.247, 11.806], [0.037, 5.968, 13.857], [6.001, 9.97, 14.049], [5.718, 5.853, 14.712], [5.414, 3.223, 13.902], [9.716, 3.417, 11.108]]}, "run_times": ["melt and quench of 2 cells with the learned potential PET-MAD, 64 runs (166 atoms): 2,185 to 6,612 s each on 4 vCPUs (AMD EPYC, Intel Xeon).", "r²SCAN relaxation, 128 runs (166 atoms): 106 to 1,053 s each on 16 vCPUs (AMD EPYC, Intel Xeon).", "HSE06 single point, 4 runs (166 atoms): 388 to 528 s each on 16 vCPUs (AMD EPYC)."]}